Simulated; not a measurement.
{"formula": "LiPbAcTe3", "space_group": "P2_1/m", "property": "orbital make-up of the electronic states", "method": {"name": "r²SCAN+rVV10, with Löwdin's projections of the states", "program": "our DFT code", "known_error": "In our tests on 61 crystals, our DFT code and VASP agreed within 0.05 eV on a centre and 1 point on a share nine times in ten, but another choice of orbitals often changes a share by 10 to 60% of itself, and typically moves a centre by 0.1 eV, or by 0.3 for an early metal's d and 0.7 for a metal's p."}, "notes": ["Our DFT code projects the states on free atoms' orbitals, made orthogonal by Löwdin's method, and our own script averages over energy, so counts and shares are approximate.", "A shell's centre is the mean energy of the middle 80% of its filled states, over all its element's atoms, and its marks are the means around their 10% and 90% points. Its count includes its share of the bonds, so a formally empty shell has one too.", "The shares of the highest filled and the lowest empty state are means over any states that are degenerate with them. Those within 0.3 eV can differ, since a flatter band nearby can outweigh that state.", "The rest of the states lies in shells that aren't named, such as most elements' outer s, or in no orbital, as between the atoms. Most metals' empty p shells aren't projected on, so their neighbours' counts and shares take in part of that weight.", "The d shell of Ac is wide enough to take in part of the neighbours' states, so its weight in the filled states can be too high.", "The f shell of Ac is empty in the free atom, so its count is mixed in from other states, and its weight in the filled states depends much on the projection.", "These states are calculated without spin–orbit coupling, which would split Pb 6p and Te 5p.", "The remaining notes are on the crystal's structure and ground state.", "Without spin–orbit coupling, the gap in r²SCAN+rVV10 of a compound of Pb, Bi or Po can be far wider than the real one, as it is in PbTe and Bi₂Te₃.", "With spin–orbit coupling a gap in r²SCAN+rVV10 is usually too narrow, so it needn't be nearer the real one than the gap without."], "values": {"filled_shells": {"Pb 6s": {"electrons_per_atom": 1.9, "centre_eV": -7.24, "lower_mark_eV": -9.9, "upper_mark_eV": -1.4}, "Pb 6p": {"electrons_per_atom": 1.7, "centre_eV": null, "lower_mark_eV": null, "upper_mark_eV": -1.4}, "Ac 6d": {"electrons_per_atom": 1.9, "centre_eV": null, "lower_mark_eV": null, "upper_mark_eV": -0.8}, "Ac 5f": {"electrons_per_atom": 0.5, "centre_eV": -2.69, "lower_mark_eV": -10.2, "upper_mark_eV": -0.5}, "Te 5s": {"electrons_per_atom": 1.7, "centre_eV": -10.27, "lower_mark_eV": -11.0, "upper_mark_eV": -8.8}, "Te 5p": {"electrons_per_atom": 4.6, "centre_eV": -1.72, "lower_mark_eV": -3.4, "upper_mark_eV": -0.5}}, "shares_within_0.3_eV_of_the_valence_band_top_percent": {"Te 5p": 79, "Pb 6s": 8, "Ac 6d": 5, "Ac 5f": 3, "Pb 6p": 2, "the rest": 2}, "shares_within_0.3_eV_of_the_conduction_band_bottom_percent": {"Ac 6d": 65, "Te 5p": 12, "Pb 6p": 7, "Ac 5f": 2, "Te 5s": 2, "the rest": 12}, "shares_of_the_highest_filled_state_percent": {"Te 5p": 78, "Pb 6s": 12, "Ac 5f": 4, "Ac 6d": 3, "Pb 6p": 1, "the rest": 2}, "shares_of_the_lowest_empty_state_percent": {"Ac 6d": 67, "Te 5p": 11, "Pb 6p": 5, "Ac 5f": 1, "Te 5s": 1, "the rest": 15}}, "structure": {"cell": {"a": 9.407, "b": 4.503, "c": 9.872, "beta": 103.17}, "sites": [["Li", "2e", 0.0905, 0.25, 0.092], ["Pb", "2e", 0.6631, 0.25, 0.6559], ["Ac", "2e", 0.1803, 0.25, 0.7341], ["Te", "2e", 0.0952, 0.25, 0.3753], ["Te", "2e", 0.5769, 0.25, 0.3273], ["Te", "2e", 0.7875, 0.25, 0.0028]], "relaxed_in": "r²SCAN+rVV10", "starting_structure": "a calculated one from the Alexandria database"}, "ground_state": {"method": "r²SCAN+rVV10", "program": "our DFT code", "energy_above_hull_meV_per_atom": 48, "magnetic_order": "none"}, "notes_on_the_results": {"notes": ["Part of Pb 6p lies far down, among the s bands, which pull its lower mark down to −9.7 eV, and can pull its centre too, which comes out at −3.21 eV, so neither is given as a value.", "Part of Ac 6d lies far down, among the s bands, which pull its lower mark down to −10.3 eV, and can pull its centre too, which comes out at −2.92 eV, so neither is given as a value.", "Energies are from the valence-band top, and states are counted down to −12 eV, or −17 for Pb 6s, Pb 6p, Ac 6d, Te 5s and Te 5p. A shell may have gaps between its marks, so its centre is a mean and needn't be a level. Weight in a distant band can pull a mark far out, and the centre too."]}, "run_times": {"this_property": ["Our DFT code, r²SCAN+rVV10 single point with density of states (12 atoms, 54 k-points, 432-point k-mesh for the density of states): 86 s on 16 vCPUs (Intel Xeon)."]}}